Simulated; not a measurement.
{"film": "NiSi2", "face": "NiSi₂(111)", "precursor": "NiCp2", "co_reactants": ["Si3H8"], "abbreviations": {"CpH": "cyclopentadiene, C5H6", "Cp": "cyclopentadienyl, C5H5"}, "about": "A calculated cycle of thermal atomic layer deposition (ALD), in growth on one face of the film itself, so it says nothing of nucleation on another material. Its values are calculated, and use a measurement only where they say so. The precursor and the process may never have been tried, and volatility wasn't calculated. * marks an adsorbed species, (g) a gas and (s) a solid. Formulas show which atoms are joined, and no multiple bonds.", "caveat": "In rev-vdW-DF2's tests of this slab with Cl, CO and an adatom, a finer k-mesh than the energies' moved an energy of adsorption by up to 0.02 eV (2.5%), a wider cell (where the site was the same) by 0.009 eV (1.1%), and more held layers by 0.01 eV (1.2%), where the percentages are of those energies' mean size.", "series": ["Thermal ALD on NiSi₂(111) with Si3H8, in which the metal's precursor changes", "Thermal ALD on NiSi₂(111) from NiCp2, in which the co-reactant changes", "Thermal ALD from NiCp2 and Si3H8, in which the film or its face changes"], "conditions": "NiCp2 at 10 Pa for 2 s, then Si3H8 at 100 Pa for 10 s, each followed by 5 s in vacuum.", "method": {"slab": "The slab was cut from the crystal at rev-vdW-DF2's lattice (a = 5.437 Å), and is 10.9 Å thick, with its lowest 50% of atoms held and Si outermost. In rev-vdW-DF2 it had the lowest surface energy of 18 endings of 9 low-index faces that aren't polar, each in its smallest cell, at chemical potentials midway between those of the film's equilibria with its two neighbouring solids.", "dft": "Plane-wave PAW DFT in our DFT code. Each adsorbed fragment and each step was calculated alone on a slab about 11 to 14 Å wide. Learned potentials proposed poses and paths, and rev-vdW-DF2 gave the structures and the adsorbates' harmonic vibrations. r²SCAN+rVV10, optB88-vdW and RPBE are single points on those. optB88-vdW is close kin to rev-vdW-DF2, so their agreement shows little. RPBE has no dispersion, and can leave a molecule unbound on those structures, which acts as a false barrier to its landing, so its kinetics means little for bulky precursors.", "network": "The steps were listed by rule: the loss of each ligand, the scissions of small fragments, chosen transfers of H and of ligands, and the ways to volatile products. A step outside that list may be faster. A metal complex or silane that any of our cycles doses is taken only in the pose in which it lands, even where a step makes it on the face. Some have a form that is lower by 0.2 to about 2 eV, so such a step can be far too slow. A larger ligand breaks down only by the one or two routes that a rough search with the learned potential PET-MAD found easiest, and takes H in one order. That choice matters: for one Ru precursor, adding other cycles' carbon fragments cut the growth 7 to 600 times, and the precursor's own deposition thousands of times.", "rates": "Harmonic transition-state theory, on the adsorbates' own modes less a saddle's lowest, with those under 50 cm⁻¹ raised to that, and ideal gases with their full entropy. There's no tunnelling, and equivalent paths count once. Diffusion and a molecule's landing in its adsorbed state are assumed to have no barrier. An atom joins or leaves a solid, with no barrier, as a bare adatom. On a flat face a lone one usually lies well above the solid, so the last ligand may leave more easily at a real step or island. A metal atom can also do so with one of the face's O, as at a kink, and in a further run with one halogen. Either can give etching, which may or may not be real. Where DFT's layers of a compound film's own elements, or of Al or Zn, gather into islands, atoms also pass straight between those and the solids, which can speed etching as well as growth, though a step's values are a lone adatom's. Other atoms first have to leave theirs.", "simulation": "Our own mean-field rate equations, with 15 sites a nm² and nothing fitted to measurements, ran from the clean face for up to 100 cycles. Residues can go on building up for thousands, so even a growth that isn't marked as still changing may later fall, or stop. By-products never return, one with a metal, Si or B but no C or H leaves no faster than its vapour pressure in that functional allows (where it isn't also a reactant, and the calculated solids and 100 Pa of O2 can make it up; RPBE's is often many powers of ten above the others', and can give false etching), and the face keeps its structure. In a cycle, residues stay on top and block the face, and a solid that their chemical potentials favour is only noted. The precursor was also run by itself, on the steps that all its cycles on this face share, and once more with its metal's carbides, nitrides, oxides and phosphides free to grow and one atomic layer of the film within reach. Any carbon of its own can also become graphite, with no barrier, in a third such run, and in no other. In those three its own O, and its N except on a nitride, are crowded as its other fragments are. No other solid has a surface of its own, so the model can miss the growth of an oxide that ends a real window. The cycles ended sooner only where they repeated exactly, or were very slow to integrate. Any others are marked as still changing if their deposit varied by over 5% plus 0.005 atoms a nm² in the last 30, unless they swing. A swing's mean can depend on the time steps. The metal and each calculated compound of the film's two elements can grow, with no barrier to nucleation or to mixing, though a bare metal atom reaches a compound only through its pure solid, and one atomic layer of the earlier film can react in each cycle, or in the whole of a reactant's run by itself. Many windows rest on that depth. Si or B that nothing takes up stays adsorbed, so its dose limits itself by assumption. Bare foreign adatoms that are under 1e-20 a site name no solid, unless the face also holds islands of them, or bare carbon chains.", "crowding": "A fragment's binding weakens as in DFT's layers of it, or of one with the same two or more atoms other than H, and steeply beyond the densest, which a small cell can make too sharp for a large ligand. Any other, and NH3, is raised by the layer's spreading pressure times its van der Waals footprint, and if it's volatile by at most its binding. Any attraction in DFT's layers is left out, unless single atoms gather into islands. A gas with a calculated vapour pressure counts as volatile above 1e-4 Pa, a sharp switch that can itself start or stop the growth. Only this cycle's own layers lend their curves, so another cycle on this face may crowd the same fragment differently. A molecule that may lie on top of the layer takes almost no room, so one that evaporates slowly can pile up past a layer. A metal complex's saddle is raised as its reactants are, and any other by the mean of its two sides. There are no hydrogen bonds between unlike species, so NH3 and H2O are hindered too much. In 5678 of our rev-vdW-DF2 calculations of a fragment or a saddle in a layer of another, made after this rule was chosen, the mean rise was 0.52 eV, and 0.80 eV by this rule, whose mean error was 0.50 eV (77% of the rises' mean size). 40% of those layers were of O, CO, Cl or F, and 75% on pure metals. A full layer can jam, since a step's products need their whole size in it, which can give a false lack of growth. Growth can be very sensitive to those sizes: making one residue 7% smaller cut one cycle's a hundredfold, and giving fragments that differ only in H their own sizes, in place of one, moved some onsets by over 200 K, in several functionals alike. The model also assumes that H crowds only H, that bare metal atoms crowd only each other, that a co-reactant's own O, N, halogen, Si, B, Al or Zn species crowd only each other (but for O beside a halide or oxide precursor), and that all the rest crowd each other. In DFT's layers those groups do crowd each other. The assumption stands in for a real layer's defects and for reactions on top of it, so the groups' amounts can add up to more than a real face holds. One further run has a single group. Where a layer was calculated in two cells, and its lone fragment binds more strongly in the wider one than in the narrower, that gain is left out, as is any smaller repulsion."}, "checks_against_measurements": ["This model missed our pass mark against published processes (70% of each outcome right, and temperatures within 50 K, better than guessing their median and 75% in order). So did an earlier version, whose cases guided its changes. It ran at its own doses, on flat faces, and is fitted to no case, but wasn't built blind to any. Growth counted, self-limited or not, at any temperature that the paper tried, unless one foreign solid stayed favoured. The figures are rev-vdW-DF2's. Its new cases are too few for a pass. Of 6 processes that grew the metal, it grew it in 3, but all of those are just old cases with one more dose. In 6 that grew an oxide or a nitride, it grew no metal, but nothing else either. For 7 precursors, its temperatures of decomposition were a mean 219 K from the published ones (42% of the absolute temperature; +162 K with its sign), or 120 K (23%; +40 K) if their carbon can become graphite, against 85 K for guessing their median. Many of the published ones are only upper bounds, and one is disputed. On the old cases, which are no test of the changes, it grew the metal in 19 of the 24 that did (RPBE in 4, and rev-vdW-DF2 in 2 if every adsorbate crowds every other), and wrongly in 3 of the 11 that didn't. It was off by 78 K (16%; +58 K) in 18 lowest reported temperatures of growth, against 47 K for guessing, and by 267 K (50%; +255 K) in 8 of decomposition, or 126 K (24%; +37 K) with graphite, against 86 K. Temperatures outside 50 to 650 °C count as those ends, and without graphite 9 of the 15 precursors didn't decompose below 650 °C. Most of the processes that grew the metal burn the ligands of Ru, Rh or Ir, and none confirms the model's growth from a chloride, or of a silicide or an aluminide.", "Against the tabulated enthalpies of 26 whole reactions of 12 precursors (halides, carbonyls and RuO₄), for each molecule of precursor, the mean absolute error was 1.57 eV (47% of the mean size) in rev-vdW-DF2, 1.59 (47%) in r²SCAN+rVV10, 1.94 (57%) in optB88-vdW and 1.76 (52%) in RPBE. Every one was too far uphill in every method, so the methods' spread doesn't show this error. VASP repeated three of them in all but RPBE, and was a further 0.05 to 0.36 eV uphill (2% to 13% of the error). In rev-vdW-DF2, 93 differences between them of over 0.3 eV (5.1 on average) were 15% off, and 95% had the right sign. So rev-vdW-DF2 missed our pass mark (0.5 eV and 15%). For 3 that burn two precursors' ligands, the mean absolute error was 5.53 eV (8.9% of the mean size) in rev-vdW-DF2, 4.46 (7.1%) in r²SCAN+rVV10, 5.67 (9.1%) in optB88-vdW and 4.88 (7.8%) in RPBE. So rev-vdW-DF2 missed our pass mark (the same).", "Against 15 barriers of small molecules on Ru, Rh, Ir and NiAl, derived from measurements (three are those of functionals that match molecular beams, one of them RPBE), the mean absolute error was 0.41 eV (46% of the mean size) in rev-vdW-DF2, 0.50 (55%) in r²SCAN+rVV10, 0.35 (39%) in optB88-vdW and 0.16 (18%) in RPBE. On average rev-vdW-DF2 put the 7 from the gas 0.56 eV (77%) too low, the 5 splittings on the surface 0.29 eV (31%) too low and the 3 recombinations 0.28 eV (22%) too high. In rev-vdW-DF2, 29 differences between them of over 0.2 eV (0.87 on average) were 58% off, and 86% had the right sign. So rev-vdW-DF2 missed our pass mark (0.2 eV and 25%, with differences under 50% off and 85% right in sign). RPBE met it. Trends between faces are barely tested. No measured case had a halogen, a precursor or a large ligand, or was on Mo or a silicide.", "Against 9 binding energies of H, O and small molecules on Ru, Rh and Ir, derived from measurements, the mean absolute error was 0.33 eV (29% of the mean size) in rev-vdW-DF2, 0.49 (43%) in r²SCAN+rVV10, 0.33 (29%) in optB88-vdW and 0.29 (25%) in RPBE. In rev-vdW-DF2, all of them were too strong. RPBE's error is mostly that of NH₃ and two alkanes, which it binds too weakly or not at all. In rev-vdW-DF2, 7 differences between them of over 0.2 eV (0.61 on average) were 25% off, and 100% had the right sign. So rev-vdW-DF2 missed our pass mark (0.2 eV and 25%, with differences under 50% off and 85% right in sign). Trends between faces are barely tested. No measured case had a halogen, a precursor or a large ligand, or was on Mo or a compound."], "this_network": {"fragments": 58, "steps": {"with a saddle": 75, "with no saddle on their lowest proposed path": 2, "with an estimated top": 1}, "layers": 12}, "how_steps_are_given": "Each functional's list is the reaction energy and the barrier (electronic, in eV), and log10 of the rate constant per second at 200, 300 and 400 °C. All are for the bare face, and count from reactants that lie apart, so crowding changes them. A rate is the constant times each reactant's coverage, and a landing's is for one site at its dose's pressure. The bonds and the prefactor are rev-vdW-DF2's, and the prefactor goes with the electronic barrier at 300 °C. The lists of fastest steps rank only scissions, chosen transfers and desorption, and not additions or most other reverse steps, which may be faster.", "cycle": {"simulation": "rev-vdW-DF2's at 250 °C", "outcome": "self-limited growth", "its last cycle's balance for each Ni atom, to two figures, without traces but with side reactions, which an endless supply of gas can make huge": "NiCp2(g) + 0.67 Si3H8(g) → NiSi2(s) + 0.052 cyclo[CH2CH2CH2CHCH](g) + 1.9 CpH(g) + 1.6 H2(g)", "route": "One closed route along that cycle's net flows, for one unit of NiSi2. Others run beside it, so its net reaction needn't be the balance.", "net": {"reaction": "NiCp2(g) + 2/3 Si3H8(g) → NiSi2(s) + 2 CpH(g) + 5/3 H2(g)", "electronic energy, and free energy at 200, 300 and 400 °C with each gas at 1 bar, in eV": {"rev-vdW-DF2": [-2.46, -3.41, -3.61, -3.81], "r²SCAN+rVV10": [-2.1, -3.05, -3.25, -3.45], "optB88-vdW": [-2.17, -3.12, -3.32, -3.52], "RPBE": [-2.04, -2.99, -3.2, -3.4]}, "agreement": "The functionals agree on the sign at 300 °C, where they differ by up to 0.41 eV, or 12% of its mean size.", "by_other_methods": {"about": "Enthalpy at 298 K, partly from measurement. The gases and the solid's free atoms are in each method, in Gaussians, with rev-vdW-DF2's vibrations. The atoms condense by their elements' measured enthalpies of sublimation (CRC Handbook, 2000), and a compound forms from its elements in rev-vdW-DF2. It has no spin–orbit coupling, whose lowering of a heavy atom would put deposition further downhill. No rate or simulation uses it. Against the tabulated enthalpies of 12 reductions of gaseous halides and oxides by H₂, the mean absolute error was 0.46 eV (20% of the mean size) in ωB97M-V, 0.55 (23%) in ωB97M(2) and 0.35 (15%) in CCSD(T). So ωB97M-V missed our pass mark (0.5 eV and 15%). On the 26 reactions by which the slabs' methods were checked, the mean absolute error was 0.72 eV (21% of the mean size) in ωB97M-V, 0.85 (25%) in ωB97M(2) and 0.32 (9.4%) in CCSD(T). On the 3 that burn ligands, the mean absolute error was 1.68 eV (2.7% of the mean size) in ωB97M-V, 1.68 (2.7%) in ωB97M(2) and 0.32 (2.1%) in CCSD(T) (on the 1 that gave a value). No scored case had Rh or Ir. The double hybrid ωB97M(2) can break down on Ni and Co complexes: it gives 4.0 eV for Ni(CO)4 → Ni + 4 CO, over twice CCSD(T)'s 1.9. No scored case had Co.", "enthalpy_at_25_°C_eV": {"CCSD(T)": -1.91, "ωB97M-V": -2.34, "ωB97M(2)": -1.47}}}, "doses": [{"dose": "NiCp2", "sum": "NiCp2(g) + 2 Si* → NiSi2(s) + CpH(g) + cyclo[CCHCHCHCH]*", "steps": [{"step": "NiCp2(g) → NiCp2*", "rev-vdW-DF2": [-1.22, 0.0, 3.8, 3.7, 3.7], "r²SCAN+rVV10": [-1.02, 0.0, 3.8, 3.7, 3.7], "optB88-vdW": [-1.25, 0.0, 3.8, 3.7, 3.7], "RPBE": [-0.12, 0.0, -1.4, -1.4, -1.4]}, {"step": "NiCp2* → Ni(Cp)* + (Cp)*", "note": "Its top is the highest of several saddles.", "rev-vdW-DF2": [-1.87, 0.63, 6.7, 7.9, 8.7], "r²SCAN+rVV10": [-1.91, 0.54, 7.7, 8.7, 9.4], "optB88-vdW": [-1.89, 0.55, 7.6, 8.6, 9.3], "RPBE": [-1.37, 0.68, 6.2, 7.4, 8.3], "bonds_at_the_saddle": "Ni–C 2.12 Å", "log10_prefactor": 13.4}, {"step": "Ni(Cp)* → Ni* + (Cp)*", "rev-vdW-DF2": [0.28, 0.51, 7.8, 8.8, 9.4], "r²SCAN+rVV10": [0.31, 0.62, 6.7, 7.8, 8.6], "optB88-vdW": [0.23, 0.49, 8.0, 8.9, 9.5], "RPBE": [0.17, 0.51, 7.9, 8.8, 9.4], "bonds_at_the_saddle": "Ni–C 2.39 Å", "log10_prefactor": 13.2}, {"step": "(Cp)* → cyclo[CCHCHCHCH]* + H*", "rev-vdW-DF2": [0.08, 1.33, -0.6, 1.6, 3.2], "r²SCAN+rVV10": [-0.07, 1.25, 0.2, 2.3, 3.7], "optB88-vdW": [0.13, 1.44, -1.8, 0.6, 2.3], "RPBE": [0.25, 1.5, -2.4, 0.1, 1.9], "bonds_at_the_saddle": "C–H 1.75 Å", "log10_prefactor": 13.3}, {"step": "(Cp)* + H* → CpH*", "rev-vdW-DF2": [-0.36, 0.89, 3.7, 5.2, 6.3], "r²SCAN+rVV10": [-0.34, 0.99, 2.6, 4.3, 5.6], "optB88-vdW": [-0.31, 0.96, 2.9, 4.6, 5.8], "RPBE": [-0.25, 0.92, 3.3, 4.9, 6.1], "bonds_at_the_saddle": "C–H 1.33 Å", "log10_prefactor": 13.0}, {"step": "CpH* → CpH(g)", "rev-vdW-DF2": [1.46, 1.46, 3.5, 6.1, 7.8], "r²SCAN+rVV10": [1.65, 1.65, 1.5, 4.4, 6.4], "optB88-vdW": [1.48, 1.48, 3.3, 5.9, 7.7], "RPBE": [0.45, 0.45, 13.0, 13.1, 13.1], "log10_prefactor": 18.9}, {"step": "Ni* → Ni(s)", "reaction_energy_eV": {"rev-vdW-DF2": 0.28, "r²SCAN+rVV10": 0.28, "optB88-vdW": 0.23, "RPBE": 0.4}}, {"step": "1/2 Ni(s) + Si* → 1/2 NiSi2(s)", "times": "2", "reaction_energy_eV": {"rev-vdW-DF2": -0.59, "r²SCAN+rVV10": -0.73, "optB88-vdW": -0.47, "RPBE": -0.49}}]}, {"dose": "Si3H8", "sum": "cyclo[CCHCHCHCH]* + 2/3 Si3H8(g) → CpH(g) + 5/3 H2(g) + 2 Si*", "steps": [{"step": "Si3H8(g) → Si3H8*", "times": "2/3", "rev-vdW-DF2": [-0.53, 0.0, 4.9, 4.9, 4.8], "r²SCAN+rVV10": [-0.51, 0.0, 4.9, 4.9, 4.8], "optB88-vdW": [-0.64, 0.0, 4.9, 4.9, 4.8], "RPBE": [0.29, 0.29, -2.3, -1.5, -1.0]}, {"step": "Si3H8* → SiH3SiHSiH3* + H*", "times": "2/3", "rev-vdW-DF2": [-0.76, 0.5, 7.9, 8.7, 9.3], "r²SCAN+rVV10": [-0.99, 0.52, 7.7, 8.5, 9.1], "optB88-vdW": [-0.74, 0.55, 7.4, 8.3, 8.9], "RPBE": [-0.73, 0.6, 6.8, 7.8, 8.5], "bonds_at_the_saddle": "Si–H 1.73 Å", "log10_prefactor": 13.1}, {"step": "SiH3SiHSiH3* → SiH3SiH* + SiH3*", "times": "2/3", "rev-vdW-DF2": [-0.3, 0.5, 6.7, 7.6, 8.2], "r²SCAN+rVV10": [-0.39, 0.56, 6.1, 7.1, 7.8], "optB88-vdW": [-0.22, 0.62, 5.4, 6.6, 7.3], "RPBE": [-0.21, 0.68, 4.7, 6.0, 6.9], "bonds_at_the_saddle": "Si–Si 2.51 Å", "log10_prefactor": 12.0}, {"step": "SiH3SiH* → SiH3* + SiH*", "times": "2/3", "rev-vdW-DF2": [-0.28, 0.31, 9.7, 10.2, 10.6], "r²SCAN+rVV10": [-0.32, 0.31, 9.7, 10.2, 10.6], "optB88-vdW": [-0.3, 0.33, 9.4, 10.0, 10.4], "RPBE": [-0.22, 0.33, 9.4, 10.0, 10.4], "bonds_at_the_saddle": "Si–Si 2.67 Å", "log10_prefactor": 12.9}, {"step": "SiH3* → SiH2* + H*", "times": "4/3", "rev-vdW-DF2": [0.04, 0.74, 4.7, 6.0, 6.9], "r²SCAN+rVV10": [-0.04, 0.82, 3.8, 5.2, 6.3], "optB88-vdW": [0.12, 0.84, 3.6, 5.1, 6.1], "RPBE": [0.11, 0.83, 3.7, 5.1, 6.2], "bonds_at_the_saddle": "Si–H 1.59 Å", "log10_prefactor": 12.5}, {"step": "SiH2* → SiH* + H*", "times": "4/3", "rev-vdW-DF2": [-0.1, 0.39, 9.5, 10.1, 10.5], "r²SCAN+rVV10": [-0.14, 0.42, 9.1, 9.8, 10.3], "optB88-vdW": [-0.12, 0.42, 9.2, 9.9, 10.3], "RPBE": [-0.13, 0.37, 9.7, 10.3, 10.7], "bonds_at_the_saddle": "Si–H 1.98 Å", "log10_prefactor": 13.5}, {"step": "SiH* → Si* + H*", "times": "2", "note": "Its lowest proposed path only rose, with no saddle, so the barrier is a lower bound for that path.", "rev-vdW-DF2": [-0.28, 0.14, 11.8, 12.0, 12.2], "r²SCAN+rVV10": [-0.3, 0.19, 11.3, 11.6, 11.8], "optB88-vdW": [-0.32, 0.14, 11.8, 12.0, 12.2], "RPBE": [-0.33, 0.14, 11.8, 12.0, 12.1], "log10_prefactor": 13.2}, {"step": "cyclo[CCHCHCHCH]* + H* → (Cp)*", "rev-vdW-DF2": [-0.08, 1.25, 0.3, 2.6, 4.2], "r²SCAN+rVV10": [0.07, 1.33, -0.5, 1.9, 3.6], "optB88-vdW": [-0.13, 1.31, -0.4, 2.0, 3.7], "RPBE": [-0.25, 1.25, 0.3, 2.5, 4.2], "bonds_at_the_saddle": "C–H 1.75 Å", "log10_prefactor": 13.6}, {"step": "(Cp)* + H* → CpH*", "values": "as above"}, {"step": "CpH* → CpH(g)", "values": "as above"}, {"step": "2 H* → H2*", "times": "5/3", "rev-vdW-DF2": [0.52, 1.32, 0.0, 2.3, 3.9], "r²SCAN+rVV10": [0.79, 1.58, -2.8, 0.0, 1.9], "optB88-vdW": [0.54, 1.36, -0.5, 1.9, 3.5], "RPBE": [0.45, 1.36, -0.5, 1.9, 3.5], "bonds_at_the_saddle": "H–H 1.08 Å", "log10_prefactor": 13.9}, {"step": "H2* → H2(g)", "times": "5/3", "rev-vdW-DF2": [0.05, 0.05, 11.3, 11.2, 11.1], "r²SCAN+rVV10": [0.04, 0.04, 11.4, 11.3, 11.2], "optB88-vdW": [0.06, 0.06, 11.1, 11.1, 11.0], "RPBE": [-0.02, 0.0, 12.0, 11.8, 11.6], "log10_prefactor": 11.6}]}]}, "competing_reactions": {"fastest_steps_of_each_reactant_and_ligand": {"NiCp2*": [{"step": "NiCp2* → NiCp2(g)", "rev-vdW-DF2": [1.22, 1.22, 6.4, 8.5, 10.0], "r²SCAN+rVV10": [1.02, 1.02, 8.5, 10.2, 11.4], "optB88-vdW": [1.25, 1.25, 6.1, 8.3, 9.8], "RPBE": [0.12, 0.12, 13.0, 13.1, 13.1], "log10_prefactor": 19.2}, {"step": "NiCp2* → Ni(Cp)* + (Cp)*", "values": "as above"}, {"step": "NiCp2* + H* → Ni(Cp)* + CpH*", "note": "Its top isn't a converged saddle, but is held where a learned potential's was.", "rev-vdW-DF2": [-2.23, 0.64, 6.7, 7.9, 8.7], "r²SCAN+rVV10": [-2.25, 0.55, 7.5, 8.6, 9.3], "optB88-vdW": [-2.19, 0.62, 6.8, 8.0, 8.8], "RPBE": [-1.62, 0.61, 7.0, 8.1, 8.9], "log10_prefactor": 13.5}], "Si3H8*": [{"step": "Si3H8* → Si3H8(g)", "rev-vdW-DF2": [0.53, 0.53, 11.4, 12.2, 12.8], "r²SCAN+rVV10": [0.51, 0.51, 11.7, 12.4, 12.9], "optB88-vdW": [0.64, 0.64, 10.3, 11.3, 12.0], "RPBE": [-0.29, 0.0, 13.0, 13.1, 13.1], "log10_prefactor": 16.9}, {"step": "Si3H8* → SiH3SiHSiH3* + H*", "values": "as above"}, {"step": "Si3H8* → SiH3SiH2SiH2* + H*", "rev-vdW-DF2": [-0.71, 0.74, 4.8, 6.1, 7.0], "r²SCAN+rVV10": [-0.94, 0.71, 5.2, 6.4, 7.3], "optB88-vdW": [-0.7, 0.82, 4.0, 5.4, 6.4], "RPBE": [-0.65, 0.87, 3.5, 5.0, 6.0], "bonds_at_the_saddle": "Si–H 1.70 Å", "log10_prefactor": 12.6}], "(Cp)*": [{"step": "(Cp)* → cyclo[CCHCHCHCH]* + H*", "values": "as above"}, {"step": "(Cp)* → CHCHCHCHCH*", "rev-vdW-DF2": [0.44, 1.66, -4.8, -1.9, 0.2], "r²SCAN+rVV10": [0.29, 1.63, -4.4, -1.5, 0.5], "optB88-vdW": [0.39, 1.69, -5.1, -2.1, 0.0], "RPBE": [0.52, 1.88, -7.1, -3.8, -1.4], "bonds_at_the_saddle": "C–C 2.45 Å", "log10_prefactor": 12.8}]}, "the_precursor_alone": {"about": "One dose and purge of the precursor on the clean face at 400 °C, in rev-vdW-DF2's simulation.", "gases_given_off_less_taken_up_per_nm2": {"NiCp2(g)": -3.9, "CpH(g)": 3.9, "C2H2(g)": 0.038}, "left_on_each_nm2": {"cyclo[CCHCHCHCH]*": 3.9, "Si*": 0.91}, "one_of_its_routes": "NiSi2(s) + NiCp2(g) → 2 NiSi(s) + CpH(g) + cyclo[CCHCHCHCH]*", "steps": [{"step": "NiCp2(g) → NiCp2*", "values": "as above"}, {"step": "NiCp2* → Ni(Cp)* + (Cp)*", "values": "as above"}, {"step": "Ni(Cp)* → Ni* + (Cp)*", "values": "as above"}, {"step": "(Cp)* → cyclo[CCHCHCHCH]* + H*", "values": "as above"}, {"step": "(Cp)* + H* → CpH*", "values": "as above"}, {"step": "CpH* → CpH(g)", "values": "as above"}, {"step": "Ni* → Ni(s)", "values": "as above"}, {"step": "NiSi2(s) → NiSi(s) + Si*", "times": "2", "reaction_energy_eV": {"rev-vdW-DF2": 0.1, "r²SCAN+rVV10": 0.3, "optB88-vdW": -0.01, "RPBE": 0.04}}, {"step": "1/2 Ni(s) + Si* → 1/2 NiSi2(s)", "times": "2", "values": "as above"}]}, "by_thermodynamics": {"about": "Each reactant's most favourable overall reaction by itself or with the film, whatever its rate, among the calculated solids and this network's gases, by rev-vdW-DF2's free energy at 300 °C.", "NiCp2": {"reaction": "11 NiSi2(s) + NiCp2(g) → 12 NiSi(s) + 10 SiC(s) + 5 H2(g)", "electronic energy, and free energy at 200, 300 and 400 °C with each gas at 1 bar, in eV": {"rev-vdW-DF2": [-9.25, -11.6, -11.86, -12.13], "r²SCAN+rVV10": [-8.64, -10.99, -11.25, -11.52], "optB88-vdW": [-10.28, -12.62, -12.89, -13.16], "RPBE": [-5.39, -7.73, -7.99, -8.26]}, "agreement": "The functionals agree on the sign at 300 °C, where they differ by up to 4.90 eV, or 45% of its mean size."}, "Si3H8": {"reaction": "Si3H8(g) → 3 Si(s) + 4 H2(g)", "electronic energy, and free energy at 200, 300 and 400 °C with each gas at 1 bar, in eV": {"rev-vdW-DF2": [-0.87, -2.29, -2.55, -2.82], "r²SCAN+rVV10": [-0.72, -2.15, -2.41, -2.68], "optB88-vdW": [-0.78, -2.2, -2.47, -2.74], "RPBE": [-0.21, -1.63, -1.89, -2.16]}, "agreement": "The functionals agree on the sign at 300 °C, where they differ by up to 0.66 eV, or 28% of its mean size."}}, "decomposition_in_the_gas": {"method": "Single points in Gaussian bases in our DFT code, on PBE0-D3(BJ) structures, for the single steps that a search with the learned potential OrbMol-v2 found likeliest. Saddles have transition-state theory's rates, and bonds that break without one a ceiling, from rejoining at every collision. The rates are for 10 Pa of the vapour in 100 Pa of N2, and are forward ones alone, so less is lost where the products rejoin. Surfaces, chains and routes of several steps aren't counted, and can be far faster. Against 5 measured rates of silanes' and aluminium alkyls' eliminations at high pressure, the rates were off by a mean factor of 18.1 in ωB97M-V, 19.8 in PBE0-D3(BJ) and 86.0 in r²SCAN-D4. As free-energy barriers, in ωB97M-V, 8 differences between them of over 0.2 eV (0.68 on average) were 29% off, and 100% had the right sign. So ωB97M-V missed our pass mark (tenfold, with differences under 50% off and 85% right in sign). No transition metal's rate was checked, nor the slowing at low pressure. These rates aren't in the simulation.", "NiCp2": {"fastest_at_400_°C": "NiCp2 → NiCp + Cp", "doubts": ["Some of these results are doubtful; see the notes after them."], "log10 of a ceiling on the calculated channels' forward rate per second at 200, 300 and 400 °C": {"ωB97M-V": [-16.3, -10.0, -5.5], "PBE0-D3(BJ)": [-17.3, -10.8, -6.2], "r²SCAN-D4": [-20.6, -13.5, -8.5], "ωB97M(2)": [-19.8, -12.8, -7.9], "CCSD(T)": [-20.6, -13.5, -8.5]}, "notes_on_the_results": {"doubts": ["ωB97M-V's energy of NiCp2 → NiCp + Cp is 38 kJ/mol below CCSD(T)'s 390 (both electronic), so the main value is unsure."]}}, "Si3H8": {"fastest_at_400_°C": "Si3H8 → SiH3SiH + SiH4", "log10 of a ceiling on the calculated channels' forward rate per second at 200, 300 and 400 °C": {"ωB97M-V": [-6.4, -2.3, 0.6], "PBE0-D3(BJ)": [-8.8, -4.2, -1.2], "r²SCAN-D4": [-8.9, -4.2, -1.1], "ωB97M(2)": [-6.9, -2.7, 0.2], "CCSD(T)": [-7.0, -2.7, 0.2]}}}}, "simulated_growth": {"about": "Simulated every 25 °C. Growth is the metal's atoms a nm² in the last cycle, and counts from 0.15. It's unlimited, as in chemical vapour deposition, if it's over 30 or if a dose of the precursor by itself still deposits over a quarter as much after 200 to 1,900 s of it, on the shared steps, which lack any traps or routes that this cycle's add. That deposit may then still be changing, by tenfold or more. What one reactant deposits otherwise is named at about that share, and etching is a net loss of the metal. Such rates assume an endless supply of gas. Self-limited growth needn't be saturated, since the cycle may clear the residues that stop a reactant by itself. A window is where growth is self-limited, the metal's share of the deposit is within 9 at.% of the film's, the precursor doesn't go on depositing with its residues, and no foreign solid is named. One is named only if it's favoured at the end of every dose (in unlimited growth, of the precursor's), among the elements and the incomplete set of compounds, nearly all binary, that were calculated. The face also has to hold over one atom a nm² of each of its foreign elements, even if only in whole ligands, so a solid may be favoured within a window too. Of several, the one that gains most for each of its atoms is named, though another may be more stable. All four functionals put every checked deposition from a halide, a carbonyl or RuO4 too far uphill, by about half of its enthalpy's mean size, so a lack of growth, or etching, may be false even where they agree.", "doubt": "Any metal from the precursor by itself grows at this compound face's rates, though it would soon cover the face, so such growth may be false. The precursor's carbon has no sink in the model's main runs, so any that stays shuts the face, and limits the growth by assumption. A lack of deposition by the precursor alone, or a window's upper end, is therefore no sign that it's stable. In the other limit, if its carbon can also become graphite with no barrier, which may be too easy, the precursor alone first goes on depositing at 625 °C in rev-vdW-DF2. Only bare C atoms and chains become graphite, so any other fragments can jam the face, and delay that by over 100 K. In rev-vdW-DF2 at 125 °C a dose converts or removes nearly all of the main solid in the one layer within reach, so with a deeper reach it might go on.", "rev-vdW-DF2": {"outcomes": {"50 to 100 °C": "self-limited growth, off the film's composition", "125 °C": "self-limited growth; a dose converts or removes nearly all of the main solid within reach, so the amounts may depend on that assumed depth", "150 to 375 °C": "self-limited growth", "400 to 425 °C": "self-limited growth, with solid SiC favoured", "450 to 650 °C": "self-limited growth, with solid C favoured"}, "°C": [100, 150, 200, 250, 300, 350, 400], "Ni in a cycle": [9.6, 6.1, 3.5, 4.5, 4.0, 3.9, 3.6], "Si in a cycle": [10, 12, 7.0, 9.0, 8.0, 7.7, 7.2], "Ni from the precursor alone, with no sink for its carbon": [0, 0.012, 0, 0, 0, 0, 0], "Ni from the precursor alone, if its residues can form solids, and its carbon graphite, with no barrier": [0, 0.012, 0, 0, 0, 0, 0], "still_changing_in_the_last_cycle": "450 to 500 °C", "C left in broken ligands by its first dose": [10, 10, 17, 22, 20, 20, 20]}, "r²SCAN+rVV10": {"outcomes": {"50 to 150 °C": "self-limited growth, off the film's composition", "175 °C": "self-limited growth; a dose converts or removes nearly all of the main solid within reach, so the amounts may depend on that assumed depth", "200 to 425 °C": "self-limited growth", "450 to 500 °C": "self-limited growth, with solid SiC favoured", "525 to 575 °C": "no growth of NiSi2, with solid C favoured", "600 to 650 °C": "self-limited growth, with solid C favoured"}, "°C": [100, 150, 200, 250, 300, 350, 400], "Ni in a cycle": [5.1, 6.9, 6.8, 4.5, 3.4, 3.1, 3.0], "Si in a cycle": [5.3, 8.3, 14, 9.1, 6.8, 6.2, 5.9], "Ni from the precursor alone, with no sink for its carbon": [0.0063, 0, 0, 0, 0, 0, 0], "Ni from the precursor alone, if its residues can form solids, and its carbon graphite, with no barrier": [0.0063, 0, 0, 0, 0, 0, 0], "still_changing_in_the_last_cycle": "500 to 550 °C", "C left in broken ligands by its first dose": [7.2, 9.8, 16, 16, 16, 16, 15]}, "optB88-vdW": {"outcomes": {"50 to 125 °C": "self-limited growth, off the film's composition", "150 °C": "self-limited growth; a dose converts or removes nearly all of the main solid within reach, so the amounts may depend on that assumed depth", "175 to 325 °C": "self-limited growth", "350 to 475 °C": "self-limited growth, with solid SiC favoured", "500 to 650 °C": "self-limited growth, with solid C favoured"}, "°C": [100, 150, 200, 250, 300, 350, 400], "Ni in a cycle": [8.3, 7.8, 3.1, 3.7, 4.2, 3.5, 3.4], "Si in a cycle": [8.4, 14, 6.2, 7.4, 8.4, 7.0, 6.8], "Ni from the precursor alone, with no sink for its carbon": [0, 0, 0, 0, 0, 0, 0], "Ni from the precursor alone, if its residues can form solids, and its carbon graphite, with no barrier": [0, 0, 0, 0, 0, 0, 0], "still_changing_in_the_last_cycle": "425 to 500 °C", "C left in broken ligands by its first dose": [10, 10, 11, 18, 20, 20, 20]}, "RPBE": {"outcomes": {"50 to 650 °C": "no growth of NiSi2"}, "°C": [100, 150, 200, 250, 300, 350, 400], "Ni in a cycle": [0, 0, 0, 0, 0, 0, 0], "Si in a cycle": [0, 0, 0, 0, 0, 0, 0], "Ni from the precursor alone, with no sink for its carbon": [0, 0, 0, 0, 0, 0, 0], "Ni from the precursor alone, if its residues can form solids, and its carbon graphite, with no barrier": [0, 0, 0, 0, 0, 0, 0], "C left in broken ligands by its first dose": [0, 0, 0, 0, 0, 0, 0], "at_400_°C_where_the_cycles_give_no_growth": {"left_on_each_nm2": {"Si*": 1.5}, "most_limiting_step": "NiCp2* → Ni(Cp)* + (Cp)*, in the dose and purge of NiCp2. Its barrier on the bare face is 0.68 eV. Made ten times faster both ways, it raises the growth a few cycles later from 1.7e-05 to 0.00017, the most of 13 tried that pile up no residue. Over the last 20 of 200 more cycles the mean growth is 0.00017 with that haste, and 1.7e-05 without."}}, "rev-vdW-DF2, if every adsorbate crowds every other": {"50 to 150 °C": "no growth of NiSi2", "175 °C": "self-limited growth", "200 to 275 °C": "no growth of NiSi2", "300 to 400 °C": "no growth of NiSi2, with solid C favoured", "425 to 475 °C": "no growth of NiSi2", "500 °C": "no growth of NiSi2, with solid C favoured", "525 to 625 °C": "no growth of NiSi2", "650 °C": "no growth of NiSi2; the precursor by itself deposits more if its residues can form Ni3C (which is unstable to its elements at 300 °C, and so stands for an impure film)"}}, "one_simulated_cycle": {"about": "Cycle 100 of rev-vdW-DF2's simulation at 250 °C, on each nm². Only the largest amounts are given.", "doses": [{"dose": "NiCp2", "gases_given_off_less_taken_up": {"NiCp2(g)": -4.5, "CpH(g)": 3.9}, "left_after_its_purge": {"Si*": 5.5, "cyclo[CCHCHCHCH]*": 3.9, "cyclo[CH(Si)CHCHCHCH]*": 1.1}, "change_in_solids": {"NiSi2(s)": 4.5}}, {"dose": "Si3H8", "gases_given_off_less_taken_up": {"H2(g)": 7.2, "CpH(g)": 4.8, "Si3H8(g)": -3.0, "cyclo[CH2CH2CH2CHCH](g)": 0.23}, "left_after_its_purge": {"Si*": 16}, "change_in_solids": {}}]}, "simulated_window_up_to_400_°C": {"rev-vdW-DF2": "125 to 375 °C", "r²SCAN+rVV10": "175 to 400 °C", "optB88-vdW": "150 to 325 °C", "RPBE": "none", "agreement": "The functionals disagree on whether there is one.", "rev-vdW-DF2, if every adsorbate crowds every other": "175 °C", "what the precursor's own deposition leaves of each window if its carbon can also become graphite with no barrier": {"rev-vdW-DF2": "125 to 375 °C", "r²SCAN+rVV10": "175 to 400 °C", "optB88-vdW": "150 to 325 °C"}, "caveat": "Within rev-vdW-DF2's window, a long dose of the precursor by itself favours solid C. It might go on decomposing on that solid, which the model can't show, so a real window may end far lower.", "self-limited growth, without the window's other conditions": {"rev-vdW-DF2": "50 to 400 °C", "r²SCAN+rVV10": "50 to 400 °C", "optB88-vdW": "50 to 400 °C", "RPBE": "none"}}}